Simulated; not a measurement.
{"molecule": "Si(SiH3)2", "what": "The cross section and rate for the ionisation of bis(silyl)silicon by electrons, with its polarisability, in the gas", "formula": "H6Si3", "ligands": {"SiH3": "silyl"}, "about": "Each species is calculated as one molecule in vacuum, in its lowest form found. Molecules are chosen to fill series, and some have never been made.", "series": ["The ions of M(SiH3)2, in the gas", "The ions of Si(SiH3)X, in the gas", "The ions of SiX2, in the gas", "The ions of SiHₙ(SiH3)2, in the gas", "The ions of SiH₂₋ₙ(SiH3)ₙ, in the gas", "The ions of SiMe₂₋ₙ(SiH3)ₙ, in the gas", "The ions of Si(SiH3)ₙ, in the gas", "The ions of Si(SiH3)₂₋ₙFₙ, in the gas", "The ions of Si(SiH3)₂₋ₙClₙ, in the gas"], "method": {"structure": "The lowest form found of the neutral, a singlet, from starts that the learned potential OrbMol-v2 proposed. It was relaxed in ωB97X-D3(BJ), in PySCF.", "cross_section": "The binary-encounter-Bethe (BEB) model of Kim and Rudd (Phys. Rev. A 50, 3954), a formula with no fitted constant, on the binding and kinetic energies of Hartree–Fock orbitals from PySCF 2.15.1. Those are in def2-TZVP. The level with the largest share (96%) of the orbital that ωB97X-D3(BJ)'s ion lacks is moved to ωB97M-V's vertical ionisation energy, as is any that lies above that, and the others keep Hartree–Fock's energies, which are often too deep. The rates depend strongly on those levels, so they're rougher than the peak. It's the total over all the ions that a collision gives, but leaves out excitation followed by autoionisation. Orbitals of like energies are listed together. Atoms beyond Ne have that basis uncontracted, and SBKJC core potentials, after Huo and Kim (Chem. Phys. Lett. 319, 576). Ionisation from those cores is left out.", "on_G₀W₀'s_levels": "The same sum, on ωB97X-D3(BJ)'s orbitals in that basis, with their binding energies from PySCF's G₀W₀ (density-fitted, by analytic continuation), and with no level moved. Each estimates a band of the photoelectron spectrum, without spin–orbit coupling, though beyond about 20 eV a real band often breaks up into satellites. Levels that DFT puts deeper than 40 eV only keep DFT's energies, and are marked so. A level's make-up is Löwdin's, in the free atoms' orbitals.", "dipole_and_polarisability": "ωB97M-V without its VV10 term, in PySCF, with all electrons in x2c-TZVPPall and diffuse functions. The polarisability is the electronic part alone, from the dipole in small static fields."}, "checks_against_measurements": ["On 13 measured peak cross sections of main-group molecules (etchants, CO2 and halides of Si, Ga, Ge and Sn), BEB on Hartree–Fock's levels is off by a mean of 1.54 Å² (20.6%), and it misses the limits that were set beforehand (20% in values, 50% in their differences, and 85% of those with the right sign). Its mean signed error is -9.8%, and its largest is 3.71 Å². Its differences between related molecules are 38% off, and 10 of the 11 that are clearly not zero have the right sign. On those 13, BEB on G₀W₀'s levels is off by 22.7%, and misses the limits too. On 7 more (alcohols, oxides of nitrogen and C2H2), which are too few to judge, the two are off by 12.5% and 20.6%, or 16.1% and 19.5% with a rough value for SiMe4.", "The rates, and the cross sections away from the peak, aren't checked.", "On 240 measured photoelectron bands up to 20 eV, of 50 small closed-shell molecules with no metal (matched in order), G₀W₀ is off by a mean of 0.24 eV (1.6%) and at most 1.0 eV, which passes the limit of 3% that was set beforehand. On 58 measured first bands of closed shells, many with heavy atoms, G₀W₀ is off by a mean of 0.15 eV (1.3%) and at most 0.5 eV, which passes the limit of 3% that was set beforehand. Radicals' aren't checked.", "On 16 measured polarisabilities (of hydrides, halides, three metallocenes and OsO4), ωB97M-V is off by a mean of 0.31 Å³ (3.6%), which passes the limit of 6% that was set beforehand, as do its trends. It had no case like this one, so this counts as unchecked."], "vertical_ionisation_energy_eV": {"ωB97M-V": 8.6, "PBE0-D3(BJ)": 8.48, "r²SCAN-D4": 8.42, "B2GP-PLYP-D3(BJ)": 8.52, "CCSD(T)": 8.69}, "Hartree–Fock_orbitals_[binding_eV,kinetic_eV,electrons]": [[8.7, 11.9, 2, "moved to the ionisation energy"], [10.0, 13.8, 2], [12.9, 15.0, 4], [13.6, 13.5, 4], [16.0, 10.2, 2], [19.2, 9.2, 2], [20.9, 6.7, 2]], "BEB_cross_section_Å²": {"10 eV": 0.456, "12 eV": 1.47, "15 eV": 3.39, "20 eV": 6.74, "30 eV": 10.9, "50 eV": 13.0, "70 eV": 12.8, "100 eV": 11.7, "200 eV": 8.41, "500 eV": 4.58, "1000 eV": 2.69}, "its_peak": {"eV": 55, "Å²": 13.1}, "BEB_rate_coefficient_for_Maxwellian_electrons_m³_per_s": {"kT = 2 eV": {"value": 7.3e-16, "with_the_methods'_highest_and_lowest_ionisation_energies": [7e-16, 7.9e-16]}, "kT = 3 eV": {"value": 4.8e-15, "with_the_methods'_highest_and_lowest_ionisation_energies": [4.7e-15, 5e-15]}, "kT = 5 eV": {"value": 2.6e-14, "with_the_methods'_highest_and_lowest_ionisation_energies": [2.5e-14, 2.7e-14]}, "kT = 10 eV": {"value": 1.1e-13, "with_the_methods'_highest_and_lowest_ionisation_energies": [1.1e-13, 1.2e-13]}}, "on_G₀W₀'s_levels": {"G₀W₀_levels_[binding_eV,kinetic_eV,electrons,make-up]": [[8.8, 12.3, 2, "69% Si 3p"], [9.7, 13.9, 2, "78% Si 3p"], [12.3, 15.0, 4, "59% H 1s, 38% Si 3p"], [12.9, 13.4, 4, "52% H 1s, 44% Si 3p"], [14.9, 10.2, 2, "47% Si 3s, 29% Si 3p"], [17.5, 9.1, 2, "49% Si 3s, 41% H 1s"], [18.7, 6.6, 2, "64% Si 3s, 25% H 1s"]], "BEB_cross_section_Å²": {"10 eV": 0.415, "12 eV": 1.42, "15 eV": 3.73, "20 eV": 7.49, "30 eV": 11.9, "50 eV": 14.0, "70 eV": 13.7, "100 eV": 12.4, "200 eV": 8.91, "500 eV": 4.83, "1000 eV": 2.83}, "its_peak": {"eV": 54, "Å²": 14.0}, "BEB_rate_coefficient_for_Maxwellian_electrons_m³_per_s": {"kT = 2 eV": 7.4e-16, "kT = 3 eV": 5.1e-15, "kT = 5 eV": 2.8e-14, "kT = 10 eV": 1.2e-13}, "agreement": "Its first level, at 8.79 eV, is 2% above ωB97M-V's vertical ionisation energy. Its peak is 8% above that on Hartree–Fock's levels, and its rate at kT = 3 eV is 6% above theirs."}, "in_ωB97M-V": {"dipole_moment_D": 0.33, "mean_polarisability_Å³": 14.6}, "atoms_in_ωB97X-D3(BJ)_Å": "Si 0.000 0.000 0.000; Si 0.656 2.233 -0.305; H 0.832 3.036 0.934; H 2.000 2.034 -0.926; H -0.180 3.013 -1.254; Si 1.156 0.053 2.043; H 0.102 0.616 2.938; H 2.339 0.953 2.096; H 1.555 -1.275 2.577", "run_times": ["ωB97X-D3(BJ) relaxations of a neutral species, with its vibrations, and its single points in four functionals and with spin–orbit coupling, and its ions at that structure, its Hartree–Fock orbitals and its dipole in small fields, in PySCF (9 atoms): 356 s on 4 vCPUs (AMD EPYC).", "ωB97X-D3(BJ) single points of a neutral and its cation, with the neutral's Hartree–Fock orbitals and G0W0 levels, in PySCF (9 atoms): 47 s on 4 vCPUs (AMD EPYC)."]}